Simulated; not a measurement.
{"formula": "Ca8Pt2Ga", "space_group": "C2/m", "property": "electric field gradients and quadrupole couplings", "method": {"name": "r²SCAN", "program": "dft", "known_error": "These runs use's own PAW data, which differ from the ground state's."}, "notes": ["The gradients are for atoms at rest. Vzz is the tensor's principal value of largest size. A coupling is the size of eQVzz/h, for the isotope's tabulated quadrupole moment Q (Stone, IAEA, INDC(NDS)-0833, 2021). A site's number counts its element's sites in the structure's order.", "Spin–orbit coupling is left out, which can move the gradients at and beside Pt. In our tests it moved some heavy elements' by next to nothing, and Bi's in Bi₂Se₃ by over half.", "We haven't compared a gradient at Pt with measurement, so the known error doesn't cover it."], "caution": "Some of these results are doubtful; see the notes after them.", "values": {"sites": {"Ca1": {"Vzz_1e21_V_per_m2": 3.29, "asymmetry": 0.6, "isotope": "43Ca", "quadrupole_coupling_size_MHz": 3.24, "highest_NQR_line_MHz": 0.669}, "Ca2": {"Vzz_1e21_V_per_m2": 2.86, "asymmetry": 0.51, "isotope": "43Ca", "quadrupole_coupling_size_MHz": 2.82, "highest_NQR_line_MHz": 0.588}, "Ca3": {"Vzz_1e21_V_per_m2": 2.03, "asymmetry": 0.87, "isotope": "43Ca", "quadrupole_coupling_size_MHz": 2.01, "highest_NQR_line_MHz": 0.395}, "Pt": {"Vzz_1e21_V_per_m2": -6.39, "asymmetry": 0.31, "Vzz_axis": "at 79° to its shortest bond (to Ca)"}, "Ga": {"Vzz_1e21_V_per_m2": 0.99, "asymmetry": 0.71, "isotope": "69Ga", "quadrupole_coupling_size_MHz": 4.11, "highest_NQR_line_MHz": 2.22}}}, "structure": {"cell": {"a": 9.046, "b": 13.275, "c": 5.682, "beta": 103.89}, "sites": [["Ca", "4g", 0, 0.2395, 0], ["Ca", "4i", 0.3717, 0, 0.196], ["Ca", "8j", 0.1944, 0.1328, 0.5827], ["Pt", "4h", 0, 0.3155, 0.5], ["Ga", "2a", 0, 0, 0]], "relaxed_in": "r²SCAN", "starting_structure": "a calculated one from the Alexandria database"}, "ground_state": {"method": "r²SCAN", "program": "dft", "energy_above_hull_meV_per_atom": 77, "magnetic_order": "none"}, "notes_on_the_results": {"notes": ["By Löwdin's projections in the DFT code, Pt's d orbitals hold 9.19 electrons, and dxy + dx²−y² − (dxz + dyz)/2 − dz² is −0.02, with z along the axis of Vzz. These counts move charge from anions to cations, so they compare only between sites with like neighbours, and to about 0.03 electron. A positive imbalance makes Vzz more positive, but uneven p orbitals, which aren't counted, often outweigh it.", "The gradient at Pt is what is left of large parts that cancel.", "At Ca1, Ca2, Ca3 and Ga, a coarser mesh of k-points may change the gradient by up to a quarter, or by 0.04 × 10²¹ V/m² where it is small.", "Where the asymmetry is near 1, Vzz's sign and axis say little."]}, "run_times": {"this_property": ["r²SCAN single point with electric field gradients (11 atoms, 640 k-points): 3.3 min on 4 vCPUs (Intel Xeon).", "r²SCAN single point with electric field gradients on a coarser k-mesh as a check (11 atoms, 288 k-points): 89 s on 4 vCPUs (Intel Xeon).", "r²SCAN single point (11 atoms, 288 k-points): 20 s on 16 vCPUs (AMD EPYC).", "Together these used 24 vCPU-minutes."]}}